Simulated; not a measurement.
{"title": "SbH₃(g) → SbH₂* + H*, at facing atoms of two dimer rows (bare Si and bare Si) on Si(001)-2×1", "sort": "dissociative adsorption", "process": "epitaxy on Si from the vapour, or its doping, pretreatment or contamination", "equation": "SbH₃(g) → SbH₂* + H*", "surface": "Si(001)-2×1: rows of dimers, eight to a cell. It is clean. The site is facing atoms of two dimer rows (Si and Si), which are bare. In the equation, * marks a group on the surface.", "molecules": ["stibine"], "series": [{"series": "dissociative adsorption, as the site changes (reaction: SbH₃(g) → SbH₂* + H*; crystal: Si; face: (001)-2×1; cover of the other sites: none)", "what_changes": "the site", "here": "at facing atoms of two dimer rows (bare Si and bare Si)"}, {"series": "dissociative adsorption, as the reaction changes (crystal: Si; face: (001)-2×1; cover of the other sites: none; at facing atoms of two dimer rows (bare Si and bare Si))", "what_changes": "the reaction", "here": "SbH₃(g) → SbH₂* + H*"}], "method": {"slab": "The slab has 7 atomic layers, and was built at the bulk's r²SCAN+rVV10 lattice constants. Its lowest two layers are held, as is the underside's ending of H. The top's reconstruction and cover were chosen, and weren't tested against others. For this record DFT relaxed all but the 64 held atoms of the slab's 144 (Si₁₁₂H₃₂), in a periodic cell of 15.37 by 15.37 Å at 90° (2.36 nm²) that is 27.5 Å high. Any DFT that went into making the slab beforehand, as for its lattice constants, was done in our DFT code, another plane-wave PAW code.", "dft": "Plane-wave PAW DFT in VASP 6.6.1, with a cutoff of 500 eV, the single k-point (0.25, 0.25), Gaussian smearing of 0.02 eV and a dipole correction. Each gas is one molecule in a box, at the same cutoff. The PAW datasets are VASP's H_GW, Sb_GW and Si, whose projectors are applied in real space on slabs. Structures were converged on r²SCAN+rVV10's own forces, to 0.03 eV/Å unless a doubt says otherwise, by our optimiser, in which a learned potential only chooses the next point. Each energy is then a single point from a fresh start, with its total moment held at a whole number. Where a closed shell on a slab had orbitals that polarise easily, or a narrow gap, a start with opposed moments was tried too, and a triplet if that won, if the gap was narrow or, in r²SCAN+rVV10, if one atom had filled and empty levels close together. A molecule with a small gap was tried at other total moments. Other methods began from r²SCAN+rVV10's moments, and on a slab kept an open shell's total. The lowest state is given, and that search can miss a lower one. The values in HSE06-D3(BJ), rev-vdW-DF2 and RPBE are such single points on r²SCAN+rVV10's structures, and not those methods' own minima or saddles. RPBE has no dispersion term, so can put a state that dispersion binds, as it does a large adsorbed molecule, far too high. Short launches in RPBE start each run, seed its spins, and print the charges of r²SCAN+rVV10's orbitals, which they then hold still. Their energies and forces, of which VASP can warn, aren't used.", "search": "Paths were searched with the potential PET-MAD (PET-MAD-S 1.6, learned from r²SCAN without spin), with D3(BJ) added. From 2 choices of reacting atoms it relaxed 80 poses with the bonds half made, tried to climb from 16 of them to saddles, and drove the bonds from 10 other starts, and found 6 paths, repeats included. One of the lowest paths was then tried in DFT. A lower path, or another reaction altogether, may exist. Any barrier between the gas and the path's start wasn't searched for in DFT.", "zero_point_terms": "They are harmonic, from the vibrations of 12 atoms at and around the reacting bonds, with all the others held. Each is for r²SCAN+rVV10's own states, and needn't suit a method whose value is between others. DFT's are from central differences of 0.03 Å, which soften the turning of an X–H, so that a free H₂'s or HF's reads up to about 200i cm⁻¹. "}, "known_errors": ["This sort of step missed our check against measurements. Against 3 measured activation energies of hydrides' and HCl's sticking on Si(001) and Ge(001), with zero-point terms added and the lowest of our mechanisms for each, r²SCAN+rVV10 was off by 0.33 eV on average (98% of their mean size), and too low in each. On the same structures the error was 0.26 eV (77%) in HSE06-D3(BJ), 0.21 eV (62%) in rev-vdW-DF2, 0.19 eV (57%) in RPBE. An apparent activation energy of sticking is only a rough measure of the saddle's energy from the gas. These checks, and any counts of repeated searches, are from calculations in our DFT code, another code. On our DFT code's structures for 81 cases, VASP's barriers and energies differed from that code's by a mean 0.016 eV in r²SCAN+rVV10 (1.4% of their mean size), by 0.009 eV or less in HSE06-D3(BJ) and RPBE (under 1%), and by 0.031 eV in rev-vdW-DF2 (3%). In the 38 quickest of 64 cases that were repeated whole, r²SCAN+rVV10's values differed by a median 0.013 eV (1%). But three of those searches ended with another path or site, and had values up to fourfold, or 1.5 eV, apart.", "In 94 random steps of this kind, a second search with two to four times the tries found a path more than 0.1 eV lower, or one with no barrier, in 6, where barriers averaged 1.0 eV. Six slower ones hadn't ended, and neither search can find a mechanism that wasn't among its routes.", "In our DFT code, a finer k-mesh moved barriers and reaction energies by under 0.01 eV on average (under 1%), and by 0.17 eV at most.", "Energies are electronic ones, extrapolated to no smearing, with no zero-point, thermal or entropy terms and no spin–orbit coupling. They hold for this slab and coverage, and the slab's size wasn't varied for this case."], "doubts": ["Some of these results are doubtful; see the notes after them."], "reacting_bonds": {"site_and_mechanism": "SbH₂ goes to a surface Si atom and H to the other", "bonds_to_form": ["Sb145–Si10", "H146–Si11"], "bonds_to_break": ["Sb145–H146"]}, "outcome": "No barrier was found along this path. DFT followed it downhill to the reacted state. It starts 0.33 eV below the reactants apart, with the gas's nearest atom 4.1 Å from one of the surface's. That took a rough scan of the bonds' lengths out of a shallow minimum, which rose by no more than 0.02 eV.", "values": [{"quantity": "barrier from the path's start to its end", "definition": "No saddle was found, in r²SCAN+rVV10. The other methods didn't test that.", "eV": {"r²SCAN+rVV10": 0.0}}, {"quantity": "reaction energy", "definition": "The energy of the path's end less that of the reactants apart. It's negative where the step releases energy. The product is the minimum in which this path ends, relaxed again from a start with unpaired spins, and may not be the lowest.", "eV": {"r²SCAN+rVV10": -2.49, "HSE06-D3(BJ)": -2.55, "rev-vdW-DF2": -2.05, "RPBE": -1.6}, "agreement": "The slab's 3 methods with dispersion agree on the sign, and span 0.50 eV, or 20% of r²SCAN+rVV10's value. RPBE, without dispersion, has the same sign as r²SCAN+rVV10.", "zero_point_term_to_add_eV": {"r²SCAN+rVV10": 0.08}}], "notes": ["HSE06-D3(BJ)'s exact exchange is on VASP's coarser grid (PRECFOCK = Fast). "], "states": {"about": "All of these are r²SCAN+rVV10's, unless a key names another method. An atom's number is its place in the cell, and a bonded neighbour is any atom within about 1.3 times the sum of the covalent radii, which at a saddle can be a mere contact. Energies count from the surface before the step, with any arriving gas far away. Stiff vibrations are the harmonic ones above 1300 cm⁻¹, of the atoms around the reacting bonds alone. An atom's moment is that within its Voronoi cell. A slab's gap and edges are those of the whole thin slab at its k-points, surface states and underside included, so they aren't the material's own. Those points omit Γ, so they can overstate even the slab's gap, and serve only to compare states. Where a molecule has no bound empty level, its LUMO is a state of its box. The dipole is the whole cell's, and is positive where its positive end is on top. Bader's charges are left out where their basins were doubtful, and on a slab with covalent bonds between like atoms, where their signs can mislead. Hirshfeld's are on another scale, and are usually several times smaller. ", "in_order": [{"state": "the surface before the step", "is": "a minimum", "bonded_neighbours_Å": {"Si10": "Si22 2.33, Si26 2.33, Si9 2.34", "Si11": "Si12 2.34, Si23 2.39, Si27 2.39"}, "hirshfeld_charges_e": {"Si10": 0.1, "Si11": -0.08}, "gap_eV": {"r²SCAN+rVV10": 0.58, "HSE06-D3(BJ)": 0.94}, "band_edges_from_the_vacuum_eV": {"r²SCAN+rVV10": {"highest_filled": -5.35, "lowest_empty": -4.77}, "HSE06-D3(BJ)": {"highest_filled": -5.5, "lowest_empty": -4.56}}, "dipole_e_Å": -0.33}, {"state": "the arriving gas", "is": "a molecule of SbH₃", "lengths_Å": {"Sb145–H146": 1.72}, "stiff_vibrations_per_cm": [1964, 1965, 1966], "bonded_neighbours_Å": {"Sb145": "H147 1.72, H146 1.72, H148 1.72", "H146": "Sb145 1.72"}, "hirshfeld_charges_e": {"Sb145": 0.2, "H146": -0.07}, "homo_lumo_gap_eV": {"r²SCAN+rVV10": 6.01, "HSE06-D3(BJ)": 6.41}}, {"state": "the path's start", "is": "no minimum, but the point from which DFT's free relaxation began, as the potential's search placed it", "energy_eV": -0.33, "lengths_Å": {"Sb145–Si10": 4.12, "H146–Si11": 4.08, "Sb145–H146": 1.71}}, {"state": "the path's end", "is": "a minimum", "energy_eV": -2.49, "lengths_Å": {"Sb145–Si10": 2.6, "H146–Si11": 1.49, "Sb145–H146": 3.92}, "stiff_vibrations_per_cm": [1939, 1943, 2174], "bonded_neighbours_Å": {"Si10": "Si26 2.36, Si22 2.36, Si9 2.39, Sb145 2.60", "Si11": "H146 1.49, Si23 2.36, Si27 2.36, Si12 2.38", "Sb145": "H148 1.72, H147 1.72, Si10 2.60", "H146": "Si11 1.49"}, "hirshfeld_charges_e": {"Si10": -0.01, "Si11": 0.07, "Sb145": 0.16, "H146": -0.07}, "moments_muB": {"cell": 0.0, "Si12": -0.65, "Si9": 0.62}, "gap_eV": {"r²SCAN+rVV10": 0.59, "HSE06-D3(BJ)": 0.93}, "dipole_e_Å": -0.16}]}, "structures": {"about": "Positions in Å of the reacting groups and the atoms that hold them, with the vacuum along +z. The slab is periodic in its plane, so two bonded atoms may be printed a cell apart. The minima and saddles are r²SCAN+rVV10's.", "the path's start": "Si9 0.64 7.69 15.28; Si10 2.89 7.69 14.60; Si11 8.31 7.69 15.26; Si12 10.54 7.69 14.54; Si22 3.74 5.67 13.80; Si23 7.79 5.87 13.80; Si26 3.74 9.71 13.80; Si27 7.79 9.50 13.80; Sb145 5.22 7.76 17.99; H146 6.30 8.96 18.57; H147 6.20 6.50 18.60; H148 4.31 7.82 19.45", "the path's end": "Si9 0.82 7.69 14.92; Si10 3.21 7.69 14.97; Si11 8.48 7.69 14.99; Si12 10.86 7.69 14.88; Si22 3.73 5.71 13.79; Si23 7.79 5.80 13.75; Si26 3.73 9.67 13.79; Si27 7.79 9.57 13.75; Sb145 4.14 7.72 17.40; H146 7.92 7.69 16.37; H147 3.12 6.40 17.84; H148 2.95 8.86 17.89"}, "notes_on_the_results": {"doubts": ["A further relaxation, which began with an unpaired electron on each lone dangling bond, lowered the path's end by 0.33 eV in r²SCAN+rVV10, and the values use that form. The way to it wasn't calculated, and any other state with two such bonds may be too high by about as much."]}, "run_times": ["relaxations with the learned potential PET-MAD and D3(BJ) (144 atoms): 48 s on 8 vCPUs (AMD EPYC).", "r²SCAN+rVV10 relaxation in VASP, with the learned potential PET-MAD choosing the steps, 4 runs (144 to 150 atoms): 600 to 3,207 s each on 32 vCPUs (AMD EPYC).", "r²SCAN+rVV10 single point in VASP, after a rough start in RPBE, 5 runs (144 to 148 atoms): 917 to 5,405 s each on 32 vCPUs (AMD EPYC, Intel Xeon).", "search for the step's paths with the learned potential PET-MAD and D3(BJ) (148 atoms): 4,719 s on 16 vCPUs (AMD EPYC).", "r²SCAN+rVV10 relaxation of a molecule in VASP, with the learned potential PET-MAD choosing the steps (4 atoms): 80 s on 8 vCPUs (AMD EPYC).", "r²SCAN+rVV10 single point of a molecule in VASP, after a rough start in RPBE (4 atoms): 142 s on 8 vCPUs (AMD EPYC).", "r²SCAN+rVV10 search for saddles and their ends in VASP, with the learned potential PET-MAD choosing the steps (148 atoms): 4,832 s on 32 vCPUs (AMD EPYC).", "rev-vdW-DF2 single point of a molecule in VASP, after a rough start in RPBE (4 atoms): 56 s on 8 vCPUs (Intel Xeon).", "RPBE single point of a molecule in VASP, after a rough start in RPBE (4 atoms): 19 s on 8 vCPUs (AMD EPYC).", "HSE06-D3(BJ) single point of a molecule in VASP, after a rough start in RPBE (4 atoms): 43 s on 8 vCPUs (Intel Xeon).", "rev-vdW-DF2 single point in VASP, after a rough start in RPBE, 2 runs (144 to 148 atoms): 630 to 1,288 s each on 16 vCPUs (AMD EPYC).", "RPBE single point in VASP, after a rough start in RPBE, 2 runs (144 to 148 atoms): 668 to 1,153 s each on 16 vCPUs (AMD EPYC).", "HSE06-D3(BJ) single point in VASP, after a rough start in RPBE, 2 runs (144 to 148 atoms): 1,834 to 4,177 s each on 32 vCPUs (AMD EPYC).", "r²SCAN+rVV10 force constants by finite differences in VASP, 2 runs (144 to 148 atoms): 10,186 to 22,829 s each on 32 vCPUs (AMD EPYC).", "r²SCAN+rVV10 force constants by finite differences in VASP (4 atoms): 841 s on 8 vCPUs (Intel Xeon)."]}